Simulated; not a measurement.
{"formula": "Fe5SiB2", "space_group": "I4/mcm", "property": "electric field gradients and quadrupole couplings", "method": {"name": "r²SCAN", "program": "dft", "known_error": "In our tests on 74 crystals, none a known magnet or with a U, 83 quadrupole couplings lay typically 10% from the measured ones, but small ones can be far off, and in four salts with nearly degenerate d orbitals Fe's Mössbauer splittings were mostly 1.6 to 3 times too large."}, "notes": ["The gradients are for atoms at rest. Vzz is the tensor's principal value of largest size. A coupling is the size of eQVzz/h, for the isotope's tabulated quadrupole moment Q (Stone, IAEA, INDC(NDS)-0833, 2021). A site's number counts its element's sites in the structure's order.", "The gradients are those of the magnetic state, whose order, uneven filling of the orbitals or slight distortion can give a site a gradient or an asymmetry that the structure's symmetry forbids. Where it makes a site's atoms differ, the largest is given. An NQR line leaves out the hyperfine field of that order, which would split it.", "The remaining notes are on the crystal's structure and ground state.", "r²SCAN can give a metal moments that are too large, or that the real one lacks, and can choose the wrong order."], "caution": "Some of these results are doubtful; see the notes after them.", "structure": {"cell": {"a": 5.549, "c": 10.262}, "sites": [["Fe", "4c", 0, 0, 0], ["Fe", "16l", 0.1683, 0.6683, 0.1381], ["Si", "4a", 0, 0, 0.25], ["B", "8h", 0.3825, 0.8825, 0]], "relaxed_in": "r²SCAN", "starting_structure": "a calculated one from the Materials Project"}, "values": {"sites": {"Fe1": {"Vzz_1e21_V_per_m2": 1.36, "asymmetry": 0.0}, "Fe2": {"Vzz_1e21_V_per_m2": 2.63, "asymmetry": 0.6}, "Si": {"Vzz_1e21_V_per_m2": 1.13, "asymmetry": 0.0}, "B": {"Vzz_1e21_V_per_m2": 0.17, "asymmetry": 0.18, "Vzz_axis": "at right angles to c (towards a neighbouring B)", "isotope": "11B", "quadrupole_coupling_size_MHz": 0.172, "highest_NQR_line_MHz": 0.086}}}, "ground_state": {"method": "r²SCAN", "program": "dft", "energy_above_hull_meV_per_atom": 0, "magnetic_order": "ferromagnetic"}, "notes_on_the_results": {"notes": ["By Löwdin's projections, B's p orbital along the axis of Vzz holds 0.91 electrons, and the two across it 1.01 each on average. These counts move charge from anions to cations, so they compare only between sites with like neighbours, and to about 0.03 electron. So small an imbalance says little about the gradient.", "At Fe1, Fe2 and Si, a coarser mesh of k-points may change the gradient by up to a quarter, or by 0.04 × 10²¹ V/m² where it is small."]}, "run_times": {"this_property": ["r²SCAN single point with electric field gradients, 2 runs (16 atoms, spin-polarised): 26 s (600 k-points) and 29 s (1,152 k-points) on 16 vCPUs (AMD EPYC).", "r²SCAN single point (16 atoms, 600 k-points, spin-polarised): 38 s on 16 vCPUs (Intel Xeon).", "Together these used 25 vCPU-minutes."]}}